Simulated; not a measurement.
{"formula": "Rb3KTh2Se6", "space_group": "C2/m", "property": "Bader charges", "method": {"name": "r²SCAN+rVV10, with Bader's analysis of the density", "program": "our DFT code", "known_error": "In our tests on over 100 crystals, our DFT code's and VASP's mean charges of an element differed by 0.01 e in the median, and by about 0.3 e at most, in perchlorates, where our DFT code's match a calculation with all the electrons."}, "notes": ["A Bader charge is not an oxidation state: in a salt it's usually smaller, and in an alloy it also counts how the atoms share the space.", "Our own script averages the atoms' charges, and gives any maximum of the density on a bond between two like atoms of a non-metal or metalloid to those atoms.", "The values leave out spin–orbit coupling.", "The remaining notes are on the crystal's structure and ground state.", "The gap in r²SCAN+rVV10 is typically 20 to 30% too narrow, by our tests."], "structure": {"cell": {"a": 20.25, "b": 4.405, "c": 9.495, "beta": 106.42}, "sites": [["Rb", "2a", 0, 0, 0], ["Rb", "4i", 0.3456, 0, 0.6687], ["K", "2c", 0, 0, 0.5], ["Th", "4i", 0.3353, 0, 0.1718], ["Se", "4i", 0.1733, 0, 0.6309], ["Se", "4i", 0.1791, 0, 0.0512], ["Se", "4i", 0.4765, 0, 0.2423]], "relaxed_in": "r²SCAN+rVV10", "starting_structure": "a calculated one from the Alexandria database"}, "values": {"mean_charges_e": {"Rb": 0.8, "K": 0.79, "Th": 2.24, "Se": -1.28}, "mean_basin_volumes_Å3": {"Rb": 29.6, "K": 21.1, "Th": 22.8, "Se": 41.7}}, "ground_state": {"method": "r²SCAN+rVV10", "program": "our DFT code", "energy_above_hull_meV_per_atom": 30, "magnetic_order": "none"}, "run_times": {"this_property": ["Our DFT code, r²SCAN+rVV10 single point with Bader charges (12 atoms, 96 k-points): 20 s on 16 vCPUs (Intel Xeon)."]}}